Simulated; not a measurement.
{"formula": "(H3O)Na3(UO2)2(SeO3)4·H2O", "space_group": "P-1", "property": "spin–orbit splittings at the band edges", "method": {"name": "r²SCAN with spin–orbit coupling", "program": "dft", "known_error": "In our tests on 11 semiconductors with no atom heavier than tellurium, r²SCAN's split-off energies were typically 5% under the measured ones (in Carrier and Wei, arXiv:cond-mat/0403409), while its gaps are usually too narrow, and its spin splittings have had only one test against measurement (Sakano et al., arXiv:1205.3005)."}, "notes": ["The bands, and so the gap, were made self-consistent with spin–orbit coupling, with no atom moved.", "The crystal has an inversion, which with time reversal keeps every level twofold, so no band's spins are split.", "Coordinates of k are in the reciprocal axes of the conventional cell.", "The remaining notes are on the crystal's structure and ground state.", "Where empty 5f levels set the gap, that in r²SCAN+rVV10 can be far narrower than a hybrid functional's, and we haven't tested it against measurement.", "With spin–orbit coupling a gap in r²SCAN+rVV10 is usually too narrow, so it needn't be nearer the real one than the gap without."], "caution": "The crystal's structure or ground state is in some doubt; see the notes after the results.", "structure": {"cell": {"a": 9.598, "b": 9.7, "c": 11.309, "alpha": 84.13, "beta": 65.2, "gamma": 63.03}, "sites": [["Na", "2i", 0.0992, 0.1235, 0.4779], ["Na", "2i", 0.2437, 0.427, 0.4796], ["Na", "2i", 0.3368, 0.7192, 0.4969], ["U", "2i", 0.165, 0.3443, 0.194], ["U", "2i", 0.3633, 0.8063, 0.8052], ["H", "2i", -0.0054, 0.325, 0.0264], ["H", "2i", 0.0446, 0.6997, 0.0969], ["H", "2i", 0.0855, 0.2771, 0.6715], ["H", "2i", 0.1521, 0.1844, 0.8988], ["H", "2i", 0.2759, 0.157, 0.6318], ["Se", "2i", 0.0547, 0.0043, 0.2355], ["Se", "2i", 0.2887, 0.6098, 0.2168], ["Se", "2i", 0.2967, 0.4575, 0.7678], ["Se", "2i", 0.4857, 0.941, 0.2005], ["O", "2i", 0.0221, 0.2472, 0.9587], ["O", "2i", 0.0418, 0.377, 0.3715], ["O", "2i", 0.0624, 0.9246, 0.6074], ["O", "2i", 0.072, 0.5446, 0.8472], ["O", "2i", 0.1119, 0.6218, 0.1977], ["O", "2i", 0.0946, 0.9363, 0.8273], ["O", "2i", 0.1462, 0.1274, 0.1714], ["O", "2i", 0.1959, 0.2238, 0.5949], ["O", "2i", 0.2058, 0.6714, 0.3736], ["O", "2i", 0.2875, 0.3222, 0.02], ["O", "2i", 0.3013, 0.8305, 0.9776], ["O", "2i", 0.3267, 0.587, 0.8332], ["O", "2i", 0.3259, 0.0812, 0.7942], ["O", "2i", 0.3424, 0.4929, 0.6126], ["O", "2i", 0.3629, 0.4108, 0.2277], ["O", "2i", 0.377, 0.8995, 0.344], ["O", "2i", 0.3942, 0.1435, 0.23], ["O", "2i", 0.4424, 0.7752, 0.629]], "relaxed_in": "r²SCAN+rVV10", "starting_structure": "a calculated one from the Materials Project"}, "values": {"r²SCAN_gap_without_the_coupling_eV": 2.34, "r²SCAN_gap_with_the_coupling_eV": 2.12, "valence_top_at": "near k = (0.15, −0.27, 0.37)", "conduction_bottom_at": "near k = (0.42, 0.17, −0.25)", "valence_spin_splitting_meV": 0, "valence_spin_splitting_coefficient_α_eV_Å": 0, "conduction_spin_splitting_meV": 0, "conduction_spin_splitting_coefficient_α_eV_Å": 0}, "ground_state": {"method": "r²SCAN+rVV10", "program": "dft", "energy_above_hull_meV_per_atom": 0, "magnetic_order": "none"}, "notes_on_the_results": {"notes": ["Without the coupling, neither edge is a threefold level that lies clear of the other bands, so no split-off energy is given.", "The remaining notes are on the crystal's structure and ground state.", "The ground state's band edges weren't searched for again with spin–orbit coupling, so its gap with that may be too wide."]}, "run_times": {"this_property": ["r²SCAN single point, 2 runs (64 atoms): 14 s (12 k-points) and 57 s (48 k-points) on 16 vCPUs (AMD EPYC).", "r²SCAN single point with band energies, 2 runs (64 atoms, 12 k-points): 37 s (bands at 31 k-points) and 3.6 min (bands at 69 k-points) on 16 vCPUs (AMD EPYC).", "r²SCAN+SOC single point with band energies (64 atoms, 12 k-points, with a search for the band edges over many further k-points): 63 s on 16 vCPUs (AMD EPYC).", "Together these used 1.7 vCPU-hours."]}}